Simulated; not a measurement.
{"formula": "Mg4Rh2GaSi", "space_group": "P-6m2", "property": "Bader charges", "method": {"name": "r²SCAN, with Bader's analysis of the density", "program": "our DFT code", "known_error": "In our tests on over 100 crystals, our DFT code's and VASP's mean charges of an element differed by 0.01 e in the median, and by about 0.3 e at most, in perchlorates, where our DFT code's match a calculation with all the electrons."}, "notes": ["Sites are numbered by element in the order of the structure's list, and are given only where an element's atoms differ by 0.05 e or more.", "A Bader charge is not an oxidation state: in a salt it's usually smaller, and in an alloy it also counts how the atoms share the space.", "Our own script averages the atoms' charges, and gives any maximum of the density on a bond between two like atoms of a non-metal or metalloid to those atoms.", "Electrons between the atoms, as in an electride, count as an atom's unless the density has a maximum there."], "values": {"mean_charges_e": {"Mg": 1.52, "Rh": -2.72, "Ga": -0.25, "Si": -0.38}, "charges_of_unlike_sites_e": {"Rh1": -2.79, "Rh2": -2.64}, "mean_basin_volumes_Å3": {"Mg": 6.7, "Rh": 34.4, "Ga": 20.0, "Si": 21.6}}, "structure": {"cell": {"a": 4.22, "c": 8.893}, "sites": [["Mg", "2g", 0, 0, 0.3352], ["Mg", "2h", "1/3", "2/3", 0.1667], ["Rh", "1a", 0, 0, 0], ["Rh", "1d", "1/3", "2/3", 0.5], ["Ga", "1e", "2/3", "1/3", 0], ["Si", "1f", "2/3", "1/3", 0.5]], "relaxed_in": "r²SCAN", "starting_structure": "a calculated one from the Open Quantum Materials Database"}, "ground_state": {"method": "r²SCAN", "program": "our DFT code", "energy_above_hull_meV_per_atom": 24, "magnetic_order": "none"}, "run_times": {"this_property": ["Our DFT code, r²SCAN single point with Bader charges (8 atoms, 864 k-points): 25 s on 4 vCPUs (AMD EPYC)."]}}